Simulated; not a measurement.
{"material": "amorphous In₇₈Zn₂₂ oxide", "nominal_atomic_percent": {"In": 32.64, "O": 58.16, "Zn": 9.21}, "how_its_cells_were_made": "The learned potential PET-MAD-S 1.6 cooled 6 melts of about 98 atoms (starting temperature 3100 to 3400 K) at 69 to 75 K/ps, with its pressure corrected to DFT's, to 45% of their starting temperature, and then to 300 K in a few ps. VASP, in r²SCAN+rVV10 without spin, then relaxed each glass's atoms and volume at 0 K. Springs kept the hot anions from pairing. So fast a quench leaves more disorder than a real glass has, and the composition may really crystallise or unmix.", "cells": 6, "density": {"method": "The volume that VASP's r²SCAN+rVV10 gave after the learned potential's quench.", "known_error": "It was 4% from the measured density (root mean square) in 45 oxide glasses and dense films.", "g_per_cm3": 6.7}, "thermal_conductivity": {"method": "Calculated by the harmonic theory of Allen and Feldman, in r²SCAN+rVV10 without spin, by our plane-wave PAW DFT code. That relaxed each cell's atoms again at its volume, to 0.003 eV/Å, and found its force constants by perturbation theory, at 500 eV and Γ. They were interpolated to 4×4×4 wavevectors, with the long-ranged forces of the Born charges. A mode's diffusivity sums its couplings to the others by the heat flux, and we gave that sum's delta function a Gaussian's standard deviation of 0.96 to 1 meV, which is four spacings of the lower half of the modes. The modes have Bose–Einstein statistics, and the structure is frozen at every temperature. Anharmonicity, the long free paths of sound waves, any electrons' heat and a film's interfaces are left out.", "known_error": "It usually reads low, and it failed its check on films. For about 55 bulk oxide glasses at room temperature, it gave a median 0.8 of the measured value, and 0.65 to 1.1 for eight in ten. About a quarter of those were measured as diffusivities, which we multiplied by our own heat capacities. For 19 oxide and nitride films the median was 0.8 too, but that range was 0.5 to 1.6, and it predicted the changes between one laboratory's films no better than assuming none. In–Zn and In–Ga–Zn oxides read 0.45 to 0.75, and no oxide of Hf or Zr could be checked. Other temperatures are nearly unchecked, and the cold values can be much lower still, as Si₃N₄'s was at 100 K.", "numerical_tests": "In tests on three to fourteen oxide cells each, other k-points, a higher cutoff or HSE06 moved the value at 300 K by under 2%. Twice the atoms moved Al₂O₃'s by 2%, and SiO₂'s by −1 ± 8%. VASP's force constants, with our own sum, agreed within 3% in two cells.", "cautions": ["Some of these results are doubtful; see the notes after them."], "at_300_k_w_per_m_k": 0.802, "its_standard_error_over_the_cells": 0.008, "by_cell_at_300_k_w_per_m_k": {"1": 0.78, "2": 0.797, "3": 0.788, "4": 0.825, "5": 0.827, "6": 0.793}, "thermal_diffusivity_at_300_k_mm2_per_s": 0.316, "by_temperature_w_per_m_k": {"100 K": 0.463, "150 K": 0.601, "200 K": 0.695, "250 K": 0.759, "300 K": 0.802, "400 K": 0.853, "500 K": 0.88, "600 K": 0.896}, "notes_on_the_results": {"cautions": ["In cell 3, the Bragg reflections are near or over our limit for a glass, so there may be some crystalline order."]}}, "minimum_thermal_conductivity": {"method": "Cahill and Pohl's formula, for comparison, with the speeds of sound from Voigt's averages of VASP's r²SCAN+rVV10 elastic constants. For those a learned potential proposed how the ions follow a strain.", "known_error": "For about 75 oxides and nitrides, the value at 300 K was a median 1.0 times the measured one, and 0.7 to 1.6 for eight in ten. Such cells' Young's moduli average about a fifth under the measured ones, so the speeds are probably a tenth low.", "longitudinal_and_transverse_speeds_km_per_s": [5.05, 2.47], "at_300_k_w_per_m_k": 0.9, "at_high_temperature_w_per_m_k": 1.0}, "thermodynamics": {"method": "Our harmonic sums over the same r²SCAN+rVV10 modes of our DFT code, at constant volume.", "known_error": "They weren't checked against measurements. They leave out anharmonicity, expansion, the glass transition and the configurational entropy.", "heat_capacity_j_per_g_k": {"100 K": 0.176, "150 K": 0.252, "200 K": 0.309, "250 K": 0.35, "300 K": 0.379, "400 K": 0.414, "500 K": 0.433, "600 K": 0.444}, "vibrational_entropy_at_300_k_j_per_k_and_mole_of_atoms": 22.8, "zero_point_energy_mev_per_atom": 58.9}, "vibrations": {"method": "Our sums over the same harmonic r²SCAN+rVV10 modes and Allen–Feldman diffusivities of our DFT code, with the cells pooled. A participation ratio is 1 where all atoms share a mode's energy equally.", "known_error": "They weren't checked against measurements. In four cells of various glasses, VASP's wavenumbers agreed within about 5 cm⁻¹ (root mean square). So small a cell describes the lowest band poorly, and overstates a localised mode's participation ratio.", "columns": ["per cent of the modes", "their mean diffusivity in mm²/s", "per cent of the conductivity at 300 K", "their mean participation ratio at Γ", "per cent of the infrared intensity at Γ, by the Born charges of every cell"], "by_wavenumber_per_cm": {"0 to 50": [2.0, 0.823, 6.3, 0.22, 0.3], "50 to 100": [10.6, 0.457, 18.9, 0.29, 1.5], "100 to 150": [12.9, 0.417, 20.5, 0.33, 2.6], "150 to 200": [10.1, 0.377, 14.2, 0.36, 4.6], "200 to 250": [8.7, 0.251, 7.8, 0.35, 5.7], "250 to 300": [6.7, 0.17, 3.9, 0.29, 10.3], "300 to 350": [6.8, 0.218, 4.8, 0.25, 13.3], "350 to 400": [6.9, 0.258, 5.4, 0.26, 17.8], "400 to 450": [7.0, 0.271, 5.4, 0.27, 16.9], "450 to 500": [7.0, 0.251, 4.6, 0.26, 10.4], "500 to 550": [6.7, 0.235, 3.7, 0.25, 7.0], "550 to 600": [6.3, 0.2, 2.8, 0.21, 4.9], "600 to 650": [5.1, 0.138, 1.4, 0.14, 2.6], "650 to 700": [2.7, 0.055, 0.3, 0.07, 1.6], "700 to 750": [0.6, 0.019, 0.0, 0.03, 0.5]}}, "dielectric_response": {"method": "Perturbation theory in r²SCAN+rVV10 by our DFT code, on a shifted 2×2×2 mesh, with the ions' part from the harmonic modes at Γ. One soft mode can dominate that part in a cell, so these are medians over every cell.", "known_error": "These weren't themselves checked against measurements. In 356 oxide cells both constants were a median 2% above those of a method in VASP, whose static constant erred by about 25% against measured oxides. That one was 1.6 to 1.8 times too high for five of nine films with much La or Zr, and only 0.4 to 0.6 of the four highest measured constants, those of Nb₂O₅, SrTa₂O₆, LaLuO₃ and a bismuth borate.", "electronic_dielectric_constant": 4.53, "static_dielectric_constant": 16.0, "mean_born_charges_e": {"In": 3.25, "O": -2.16, "Zn": 2.14}}, "run_times": ["r²SCAN+rVV10 relaxation, perturbation theory with a field and Allen–Feldman sums in our DFT code, 6 runs (98 atoms): 588 to 712 s each on 16 vCPUs (AMD EPYC)."]}